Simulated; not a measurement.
{"material": "amorphous Y₀.₉Be₀.₁O₁.₄₅ on GaN", "family": "amorphous insulators on GaN and silicon carbide", "design": {"channel": "GaN", "host": "Y", "guest": "Be", "share": 0.1, "nitrogen": 0}, "what": "one cell of amorphous Y₀.₉Be₀.₁O₁.₄₅", "formula": "Be4Y36O58", "method": "Quenched from the melt with the learned potential PET-MAD, which also gave the vibrations, and relaxed with its cell in r²SCAN (our DFT code). The gap with vibrations is from one snapshot, so its difference from the gap at rest is noisy. A gap is at Γ. It passes over one filled level for every 20 anions, and up to as many empty ones that are spread over fewer than ten atoms. The optical permittivity is from r²SCAN in VASP.", "check_against_measurements": {"summary": "Barriers for holes were compared with 18 photoemission values from three groups, mostly of simple oxides on GaN. A change of insulator within one group's values was 0.63 eV off, against 1.03 eV for predicting no change, but among the metal oxides alone it was hardly better than predicting no change. Barriers for electrons failed the same check (1.6 eV off, no better than no change), and oxynitrides, the interface's own dipole and the other properties are unchecked.", "properties": {"barrier for holes": {"bar": "missed, with an error in a change of 0.63 eV, where 0.5 was allowed and predicting no change gives 1.03", "least_change_taken_as_resolved": "0.65 eV"}}, "failed": {"barrier for electrons": "an error in a change of 1.63 eV, against a bar of 0.50 and 1.60 for predicting no change"}}, "known_limit": "Against 12 measured cases on GaN and SiC, ten of this method's conduction edges were within about 0.8 eV, as often high as low. MgO's was about 3 eV too low, and that of an oxide of Al and Ti 1.5 eV too high. So a change in the barrier for electrons between insulators was no better than predicting none.", "caveats": ["By our own rule, a cell is partly crystallised if its cations' strongest Bragg peak is over half a perfect crystal's. Glassy ones have 0.15 to 0.4 of it, and some lie between.", "The hybrid's gaps of these glasses can miss those of real films by about 2 eV either way. Silica's is 9.9 eV against a measured 8.9 (Afanas'ev and Stesmans, 2000), and MgO's barriers on GaN are 2.3 eV for holes and 0.1 for electrons, against a measured 1.2 and 2.8 (Supardan and colleagues, 2019)."], "quench_ps": 14.1, "partly_crystallised": true, "density_g_cm3": 4.705, "optical_permittivity_zz": 3.607, "gap_ev": {"r2scan": 3.621, "hse06": 4.608, "dielectric_dependent_pbe0": 5.579, "dielectric_dependent_pbe0_with_vibrations": 5.364}, "cations": {"Be": {"anions_around": 3.5, "median_bond_angstrom": 1.625}, "Y": {"anions_around": 6.083, "median_bond_angstrom": 2.265}}, "largest_force_left_ev_angstrom": 0.043, "structure_from_learned_potential": {"lattice_angstrom": [[11.419, 0.0, 0.0], [0.0, 11.419, 0.0], [0.0, 0.0, 11.419]], "sites_fractional": [["O", 0.5796, 0.351, 0.4911], ["Y", 0.687, 0.1222, 0.2348], ["Y", 0.4964, 0.1135, 0.0116], ["Y", 0.2599, 0.4996, 0.3667], ["O", 0.5112, 0.4758, 0.8203], ["O", 0.7537, 0.3558, 0.7091], ["Y", 0.0964, 0.2641, 0.8955], ["Y", 0.3505, 0.1213, 0.7285], ["Y", 0.7481, 0.4662, 0.5453], ["Y", 0.8725, 0.7312, 0.7013], ["O", 0.8608, 0.2021, 0.2131], ["O", 0.3147, 0.8445, 0.0914], ["Y", 0.9621, 0.0374, 0.186], ["Y", 0.5911, 0.1672, 0.5473], ["O", 0.5422, 0.754, 0.777], ["O", 0.4375, 0.5763, 0.3353], ["O", 0.9896, 0.6697, 0.1629], ["O", 0.9963, 0.3202, 0.7432], ["Y", 0.4759, 0.4366, 0.6336], ["O", 0.2183, 0.6333, 0.2299], ["Y", 0.8796, 0.4673, 0.8267], ["Be", 0.0563, 0.6759, 0.523], ["O", 0.677, 0.1799, 0.9849], ["O", 0.4854, 0.7975, 0.2709], ["O", 0.9761, 0.825, 0.8403], ["Y", 0.1451, 0.3781, 0.6297], ["O", 0.6075, 0.3074, 0.1725], ["O", 0.8383, 0.3122, 0.4756], ["O", 0.151, 0.5785, 0.5202], ["Y", 0.3396, 0.449, 0.9035], ["O", 0.3135, 0.4461, 0.5499], ["O", 0.9565, 0.3598, 0.9871], ["Y", 0.9133, 0.7389, 0.0009], ["O", 0.2182, 0.0175, 0.619], ["O", 0.5813, 0.5926, 0.5927], ["O", 0.1013, 0.1536, 0.2706], ["Y", 0.4068, 0.8062, 0.9003], ["O", 0.2467, 0.2835, 0.773], ["O", 0.5336, 0.7509, 0.03], ["O", 0.0648, 0.7616, 0.634], ["Y", 0.6237, 0.6051, 0.935], ["Y", 0.8792, 0.2096, 0.628], ["O", 0.4602, 0.0293, 0.5956], ["Y", 0.3318, 0.869, 0.5539], ["O", 0.2284, 0.8634, 0.8334], ["Be", 0.2627, 0.5765, 0.612], ["O", 0.4483, 0.0068, 0.8585], ["O", 0.9909, 0.9478, 0.3476], ["Be", 0.5229, 0.3694, 0.077], ["O", 0.5413, 0.0164, 0.1691], ["O", 0.6945, 0.0656, 0.4141], ["Y", 0.6262, 0.2966, 0.838], ["O", 0.0744, 0.2492, 0.5037], ["O", 0.0231, 0.5915, 0.9291], ["O", 0.127, 0.4005, 0.2658], ["O", 0.7555, 0.6878, 0.1048], ["O", 0.7208, 0.4344, 0.9427], ["O", 0.8941, 0.4485, 0.2139], ["Y", 0.8231, 0.9209, 0.4447], ["O", 0.9623, 0.0324, 0.5821], ["O", 0.4571, 0.2973, 0.9822], ["O", 0.4949, 0.5006, 0.0875], ["O", 0.7865, 0.9702, 0.178], ["O", 0.3062, 0.0912, 0.1007], ["Y", 0.098, 0.7797, 0.2728], ["Y", 0.8393, 0.6284, 0.2779], ["Y", 0.1916, 0.9613, 0.9987], ["Y", 0.3737, 0.9474, 0.2346], ["O", 0.6931, 0.5399, 0.3704], ["Y", 0.9731, 0.307, 0.3359], ["Y", 0.7951, 0.3354, 0.0862], ["O", 0.8906, 0.5533, 0.6445], ["Y", 0.1108, 0.0627, 0.4533], ["O", 0.2481, 0.9118, 0.3831], ["Y", 0.1517, 0.682, 0.8188], ["O", 0.5151, 0.812, 0.5574], ["Y", 0.0619, 0.498, 0.1072], ["Y", 0.2437, 0.2614, 0.1863], ["O", 0.3498, 0.6836, 0.6325], ["Y", 0.6484, 0.8357, 0.1676], ["O", 0.0944, 0.0771, 0.8792], ["O", 0.7611, 0.8494, 0.6099], ["O", 0.98, 0.7031, 0.411], ["O", 0.3657, 0.3378, 0.3002], ["O", 0.7286, 0.7844, 0.3421], ["O", 0.794, 0.6538, 0.8583], ["Y", 0.0679, 0.9501, 0.7279], ["O", 0.3098, 0.6378, 0.9448], ["O", 0.4899, 0.2504, 0.7005], ["O", 0.2029, 0.3693, 0.0265], ["Y", 0.3934, 0.6608, 0.1499], ["Y", 0.5405, 0.4189, 0.3147], ["Be", 0.4997, 0.6991, 0.6506], ["O", 0.7078, 0.1066, 0.6785], ["Y", 0.6063, 0.9241, 0.6891], ["O", 0.2187, 0.5234, 0.7427], ["O", 0.051, 0.8923, 0.1005], ["Y", 0.573, 0.6934, 0.4175]]}, "structure_after_r2scan": {"lattice_angstrom": [[11.522, -0.125, -0.468], [-0.125, 11.279, -0.479], [-0.468, -0.479, 11.352]], "sites_fractional": [["O", 0.5686, 0.3375, 0.4722], ["Y", 0.7084, 0.1478, 0.2907], ["Y", 0.5199, 0.1097, 0.0276], ["Y", 0.2657, 0.514, 0.364], ["O", 0.4996, 0.4869, 0.8189], ["O", 0.7364, 0.3481, 0.6897], ["Y", 0.0898, 0.2612, 0.8895], ["Y", 0.3569, 0.1208, 0.7432], ["Y", 0.7397, 0.4516, 0.5285], ["Y", 0.8668, 0.7225, 0.6915], ["O", 0.8627, 0.1964, 0.205], ["O", 0.2788, 0.8379, 0.1391], ["Y", 0.9559, 0.0268, 0.1922], ["Y", 0.5687, 0.1624, 0.551], ["O", 0.5737, 0.7605, 0.7835], ["O", 0.4385, 0.5847, 0.3302], ["O", 0.9853, 0.6658, 0.1585], ["O", 0.9877, 0.3121, 0.7305], ["Y", 0.4703, 0.4437, 0.6278], ["O", 0.2138, 0.6171, 0.211], ["Y", 0.8725, 0.4594, 0.8188], ["Be", 0.0731, 0.7101, 0.5074], ["O", 0.6871, 0.1673, 0.9678], ["O", 0.493, 0.8059, 0.2764], ["O", 0.981, 0.8158, 0.8417], ["Y", 0.1402, 0.3779, 0.6381], ["O", 0.6054, 0.2945, 0.1611], ["O", 0.829, 0.295, 0.4474], ["O", 0.2084, 0.6824, 0.4933], ["Y", 0.3507, 0.4361, 0.9185], ["O", 0.2966, 0.4713, 0.5531], ["O", 0.951, 0.3469, 0.9793], ["Y", 0.9142, 0.7343, 0.9975], ["O", 0.2185, 0.0099, 0.6338], ["O", 0.584, 0.5897, 0.5898], ["O", 0.1021, 0.1454, 0.2641], ["Y", 0.41, 0.788, 0.8696], ["O", 0.2445, 0.2968, 0.7797], ["O", 0.5185, 0.7525, 0.0292], ["O", 0.0414, 0.778, 0.6228], ["Y", 0.6341, 0.6137, 0.9278], ["Y", 0.8526, 0.1954, 0.6102], ["O", 0.4534, 0.0239, 0.6013], ["Y", 0.3237, 0.8558, 0.5536], ["O", 0.2286, 0.8603, 0.8481], ["Be", 0.2608, 0.6062, 0.6109], ["O", 0.4581, 0.9994, 0.8594], ["O", 0.0059, 0.9397, 0.3505], ["Be", 0.5277, 0.357, 0.0639], ["O", 0.5588, 0.0321, 0.1985], ["O", 0.7192, 0.0765, 0.4635], ["Y", 0.6272, 0.2791, 0.8253], ["O", 0.0847, 0.2543, 0.4918], ["O", 0.0196, 0.5781, 0.9291], ["O", 0.1278, 0.3987, 0.267], ["O", 0.7528, 0.7025, 0.0924], ["O", 0.7185, 0.4308, 0.9392], ["O", 0.8956, 0.4443, 0.2108], ["Y", 0.8402, 0.9168, 0.4448], ["O", 0.9668, 0.0395, 0.5843], ["O", 0.4688, 0.2776, 0.9544], ["O", 0.4766, 0.4798, 0.0906], ["O", 0.7878, 0.9775, 0.2459], ["O", 0.3243, 0.086, 0.1106], ["Y", 0.1155, 0.7816, 0.2611], ["Y", 0.8417, 0.6258, 0.2697], ["Y", 0.1908, 0.9568, 0.0141], ["Y", 0.3847, 0.9599, 0.2539], ["O", 0.6912, 0.5359, 0.362], ["Y", 0.9802, 0.3096, 0.3316], ["Y", 0.7967, 0.3181, 0.0733], ["O", 0.8836, 0.5384, 0.6389], ["Y", 0.121, 0.0648, 0.4605], ["O", 0.2595, 0.9318, 0.3887], ["Y", 0.1398, 0.68, 0.836], ["O", 0.5061, 0.8034, 0.5633], ["Y", 0.0621, 0.4937, 0.1091], ["Y", 0.2364, 0.254, 0.1862], ["O", 0.3685, 0.6874, 0.6799], ["Y", 0.6471, 0.8436, 0.1802], ["O", 0.0992, 0.0755, 0.8954], ["O", 0.7586, 0.8486, 0.6034], ["O", 0.988, 0.697, 0.3964], ["O", 0.3597, 0.3427, 0.3061], ["O", 0.7318, 0.7751, 0.3419], ["O", 0.7955, 0.6445, 0.8472], ["Y", 0.0683, 0.9476, 0.7311], ["O", 0.3029, 0.6292, 0.9428], ["O", 0.4737, 0.2582, 0.6868], ["O", 0.2054, 0.3622, 0.0297], ["Y", 0.3847, 0.6663, 0.1451], ["Y", 0.531, 0.4201, 0.2981], ["Be", 0.5121, 0.6996, 0.657], ["O", 0.6862, 0.1171, 0.6997], ["Y", 0.6125, 0.9279, 0.6943], ["O", 0.1603, 0.5648, 0.6891], ["O", 0.0392, 0.8861, 0.095], ["Y", 0.584, 0.6985, 0.422]]}, "run_times": ["r²SCAN and HSE06 on the channel's crystal in our DFT code (4 atoms): 11 s on 16 vCPUs (Intel Xeon).", "melt, quench and vibrations of the glass with PET-MAD, 6 runs (98 atoms): 965 to 1,027 s each on 4 vCPUs (Intel Xeon).", "r²SCAN relaxation of the glass in our DFT code, 6 runs (98 atoms): 163 to 1,321 s each on 16 vCPUs (AMD EPYC, Intel Xeon).", "levels of the glass in our DFT code, once with HSE06 and twice with dielectric-dependent PBE0, 6 runs (98 atoms): 182 to 1,162 s each on 16 vCPUs (AMD EPYC, Intel Xeon).", "melt and quench of the insulator on the channel with PET-MAD, 10 runs (280 atoms): 864 to 1,283 s each on 16 vCPUs (AMD EPYC, Intel Xeon).", "r²SCAN relaxation of the stack in our DFT code, 10 runs (370 atoms): 314 to 1,028 s each on 16 vCPUs (AMD EPYC, Intel Xeon)."]}